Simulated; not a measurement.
{"formula": "CsCuAuBr6", "space_group": "P1", "property": "relaxed structure and formation energy", "method": {"name": "r²SCAN+rVV10", "program": "dft"}, "notes": ["DFT took every step of the relaxation. No distortion of lower symmetry was looked for, except any that an order of spins or orbitals brings, so the crystal may be unstable against one.", "The values with spin–orbit coupling rest on a further run, with no atom moved and the spins started along c. All the others leave it out.", "The hull is built from a list of measured and predicted phases of these elements, in the same method. Most of those were relaxed by a learned potential and then loosely by DFT, which in a few left the potential's cell as it was.", "In our tests the cohesive energies of 22 transition metals missed by 0.4 eV per atom on average, and a compound carries its elements' errors in proportion.", "A label such as Br1 counts that element's sites, in the structure's order.", "The formation energy is relative to bcc Cs, fcc Cu, fcc Au and solid Br₂.", "Our list of phases has no other structure of this formula, so none was compared.", "r²SCAN binds monovalent Cu in halides too weakly against divalent Cu and the metal, by 0.3 to 0.5 eV for each Cu atom in our tests against measurement. So it makes the real CuCl, CuBr and CuI unstable, and halides with less Cu too stable.", "Without a U, the gap in r²SCAN+rVV10 of a compound with moments on an open d shell can be several times too narrow.", "r²SCAN+rVV10 can choose the wrong magnetic order, or give one to a crystal that really has none."], "caution": "Some of these results are doubtful; see the notes after them.", "structure": {"cell": {"a": 6.529, "b": 6.121, "c": 7.993, "alpha": 92.06, "beta": 85.54, "gamma": 66.78}, "sites": [["Cs", "1a", 0, 0, 0], ["Cu", "1a", 0.5337, 0.7851, 0.2468], ["Au", "1a", 0.4551, 0.4402, 0.5649], ["Br", "1a", 0.1276, 0.4588, 0.7422], ["Br", "1a", 0.239, 0.8404, 0.4709], ["Br", "1a", 0.4002, 0.1884, 0.1908], ["Br", "1a", 0.6673, 0.0452, 0.6503], ["Br", "1a", 0.639, 0.6219, -0.0329], ["Br", "1a", 0.7841, 0.449, 0.3869]], "relaxed_in": "r²SCAN+rVV10", "before_relaxation": {"source": "a calculated one from the Alexandria database", "space_group": "P1", "cell": {"a": 6.28, "b": 6.854, "c": 9.417, "alpha": 89.13, "beta": 82.3, "gamma": 72.22}, "sites": [["Cs", "1a", 0, 0, 0], ["Cu", "1a", 0.57, 0.6767, 0.2927], ["Au", "1a", 0.4893, 0.3854, 0.6128], ["Br", "1a", 0.1912, 0.4461, 0.8211], ["Br", "1a", 0.3031, 0.7263, 0.5162], ["Br", "1a", 0.414, 0.0236, 0.2366], ["Br", "1a", 0.6798, 0.0405, 0.6922], ["Br", "1a", 0.751, 0.5693, 0.0566], ["Br", "1a", 0.7826, 0.3578, 0.3968]]}}, "values": {"formation_energy_eV_per_atom": -0.664, "energy_above_hull_meV_per_atom": 64, "cohesive_energy_eV_per_atom": 2.62, "band_gap_eV": 0.8, "gap_is_direct": false, "least_direct_gap_eV": 0.9, "density_g_per_cm3": 4.97, "volume_Å3_per_atom": 32.43, "magnetic_order": "ferromagnetic", "kind_of_order_is_decided_in_this_method": false, "net_moment_μB_per_formula_unit": 1.0, "formation_energy_with_spin_orbit_eV_per_atom": -0.664, "band_gap_with_spin_orbit_eV": 0.76, "dimensions_of_bonding": 3, "is_polar": true, "nearest_neighbours_Å": {"Cu–Br": 2.34, "Au–Br": 2.42, "Cs–Br": 3.6}, "neighbours": {"Cs": "11 Br at 3.60 to 4.33 Å and 2 Cu at 3.92 and 4.16 Å [2 more Br at 4.98 to 5.10 Å]", "Cu": "4 Br (1 at 2.34, 1 at 2.35 and 2 at 2.44 Å) [CuBr₄, with angles of 89 to 150°]", "Au": "5 Br (4 at 2.42 to 2.50 and 1 at 3.42 Å) [AuBr₄ square, angles 87 to 93°; 1 more Br at 3.80 Å]", "Br1": "1 Au at 2.43 Å and 2 Cs at 3.60 and 3.85 Å", "Br2": "1 Cu at 2.44 Å, 1 Au at 2.48 Å (Cu–Br–Au 91°) and 2 Cs at 4.19 and 4.33 Å", "Br3": "1 Cu at 2.34 Å, 1 Au at 3.42 Å and 2 Cs at 3.65 and 3.79 Å", "Br4": "1 Au at 2.42 Å and 1 Cs at 3.62 Å", "Br5": "1 Cu at 2.35 Å and 3 Cs (1 at 3.63, 1 at 3.87 and 1 at 3.92 Å)", "Br6": "1 Cu at 2.44 Å, 1 Au at 2.50 Å (Cu–Br–Au 90°) and 1 Cs at 3.84 Å"}, "shortest_distances_of_other_pairs_Å": {"Cu–Au": 3.5}, "lowest_mixture_of_other_formulas": [{"formula": "CsAuBr4", "space_group": "P2_1/c", "share_of_atoms": 0.667, "formation_energy_eV_per_atom": -0.882, "structure_is_by_analogy": true}, {"formula": "CuBr2", "space_group": "C2/m", "share_of_atoms": 0.333, "formation_energy_eV_per_atom": -0.422, "structure_is_from": "the Materials Project"}], "energy_above_that_mixture_meV_per_atom": 64}, "notes_on_the_results": {"notes": ["The lowest orders that were compared lie within 1 meV per magnetic atom of each other, so in this method the crystal would order only below about 10 K, if at all, unless other pairs of spins couple more strongly.", "The crystal's relaxation moved far from the starting structure.", "Through its 4 Br, Cu shares an edge with 1 Au, and a corner with 1 Au. Through its 5 Br, Au shares an edge with 1 Cu, and a corner with 1 Cu. That count leaves out Cs.", "The magnetic order is undecided, since the lowest states are too close to rank with confidence.", "The gap depends on the order: in r²SCAN+rVV10 and on the same k-points, another state, with opposed spins and no net moment, has a gap that is 0.06 eV wider.", "The band gap runs from the top of the valence bands at a point near k = (0.65, 0.38, 0.37) in the majority spin to the bottom of the conduction bands at a point near k = (0.32, 0.12, −0.05) in the other. The least direct gap within one spin lies at a point near k = (0.18, 0.02, 0.26). Here k is in the reciprocal axes of the conventional cell."], "on_the_method": {"known_error": "On compounds with a large volume per atom in our tests, it missed measured formation enthalpies by 0.06 eV per atom and volumes by 1.7% on average. Its competing phases and elements may have used any of our builds. Put on one zero, their energies agreed within 0.13 meV per atom in nine of ten, but about one magnetic run in fifty ended in another state."}}, "run_times": {"relaxation_and_ground_state": ["The learned potential PET-MAD, first guess at the structure, which DFT may not use (9 atoms): 17 s on 4 vCPUs (Intel Xeon).", "r²SCAN+rVV10 single point, 3 runs (9 atoms): from 21 s (72 k-points, light settings) to 40 s (32 k-points, spin-polarised) on 4 vCPUs (Intel Xeon), summing to 82 s.", "r²SCAN+rVV10 single point, 38 runs (spin-polarised): from 10 s (9 atoms, 32 k-points) to 67 s (18 atoms, 90 k-points) on 16 vCPUs, summing to 17 min.", "r²SCAN+rVV10 relaxation, 5 runs (9 atoms, spin-polarised): from 12 s (40 k-points, 2 steps) to 99 s (72 k-points, 10 steps) on 16 vCPUs (Intel Xeon), summing to 3.0 min.", "r²SCAN+rVV10 single point with band energies, 4 runs (9 atoms, spin-polarised): from 19 s (48 k-points, bands at 21 k-points) to 55 s (144 k-points, bands at 83 k-points) on 16 vCPUs, summing to 2.5 min.", "r²SCAN+rVV10+SOC single point with band energies (9 atoms, 48 k-points, bands at 21 k-points): 66 s on 16 vCPUs (Intel Xeon).", "Together these used 6.5 vCPU-hours."]}}